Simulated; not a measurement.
{"formula": "Sr3Ir2In2", "space_group": "Pbcm", "property": "plasma frequency and Fermi velocity", "method": {"name": "r²SCAN", "program": "The DFT code and BoltzTraP2 26.3.1", "known_error": "In our tests on 28 metals, its plasma frequencies missed the measured ones by 13% in the median and were mostly too high, most of all in the magnets Fe and FeSn, at 1.7 and 2.6 times the measured."}, "notes": ["BoltzTraP2 interpolated the bands from 364 irreducible k-points. The sums over the Fermi surface are at 300 K, without spin–orbit coupling. The plasma frequency is Drude's, unscreened. All electrons are taken to have one mean free path λ, which isn't calculated. Correlations that make electrons heavier are left out."], "values": {"plasma_frequency_eV": 1.71, "rms_fermi_velocity_1e5_m_per_s": 2.94, "resistivity_times_mean_free_path_1e-16_ohm_m2": 52.5, "lowest_plasma_frequency_eV": 1.51, "highest_plasma_frequency_eV": 1.94, "resistivity_times_mean_free_path_along_best_axis_1e-16_ohm_m2": 42.1, "resistivity_times_mean_free_path_along_worst_axis_1e-16_ohm_m2": 66.9}, "structure": {"cell": {"a": 6.189, "b": 8.397, "c": 14.712}, "sites": [["Sr", "4d", 0.1231, 0.2509, 0.25], ["Sr", "8e", 0.3508, 0.6011, 0.0924], ["Ir", "8e", 0.1416, 0.5302, 0.5929], ["In", "4c", 0.1089, 0.25, 0], ["In", "4d", 0.3485, 0.9054, 0.25]], "relaxed_in": "r²SCAN", "starting_structure": "a calculated one from the Alexandria database"}, "ground_state": {"method": "r²SCAN", "program": "dft", "energy_above_hull_meV_per_atom": 44, "magnetic_order": "none"}, "notes_on_the_results": {"notes": ["The plasma frequency is 1.94 eV along c, 1.66 along a and 1.51 along b, with a root mean square of 1.71. On their own k-mesh, these sums have 0.35 states per eV and atom at the Fermi level.", "The resistivity times λ is 42.1 × 10⁻¹⁶ Ω m² along c, 54.1 along a and 66.9 along b, with a harmonic mean of 52.5."]}, "run_times": {"this_property": ["r²SCAN single point with band energies, 7 runs (28 atoms, 60 k-points): from 45 s (bands at 30 k-points) to 5.1 min (bands at 320 k-points) on 16 vCPUs (Intel Xeon), summing to 21 min.", "BoltzTraP2, band interpolation and Boltzmann transport, 4 runs (28 atoms): from 3 s (11 bands, 64 irreducible k-points) to 4 s (12 bands, 30 irreducible k-points) on 4 vCPUs (AMD EPYC), summing to 13 s.", "Together these used 5.7 vCPU-hours."]}}